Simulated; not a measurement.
{"formula": "YbIrO3", "space_group": "Cmcm", "property": "magnetic ordering temperature, exchange couplings and magnons", "method": {"name": "r²SCAN linear response, with a classical Monte Carlo", "program": "The DFT code and UppASD 6.0.2", "known_error": "Our tests had too few crystals with such spins to give its error, but a weak ferromagnet's temperature can be over ten times too high."}, "notes": ["These values belong to the calculated collinear order, which may well not be the real one, and another order would have others.", "The spins are turned slightly, with all the electrons free to relax, and the energy is mapped on E = −Σ J e·e over pairs of unit vectors, so a positive J favours parallel spins.", "The response is on a k-mesh of 768 points, with 112 empty bands and a smearing of 0.1 eV.", "The Curie–Weiss temperature is much rougher than an ordering temperature, and can have the wrong sign where couplings compete.", "The remaining notes are on the crystal's structure and ground state.", "r²SCAN binds trivalent Yb too weakly, by about 0.6 eV for each Yb atom beyond its usual error, and divalent YbCl₂ by 0.4, in our tests against measurement. It also puts Yb's filled 4f levels too high, which narrows the gap of a compound of divalent Yb or closes it.", "r²SCAN can give a metal moments that are too large, or that the real one lacks, and can choose the wrong order."], "caution": "Some of these results are doubtful; see the notes after them.", "values": {"curie_temperature_K": null}, "structure": {"cell": {"a": 3.224, "b": 9.595, "c": 7.219}, "sites": [["Yb", "4c", 0, 0.2462, 0.25], ["Ir", "4a", 0, 0, 0], ["O", "4c", 0, 0.907, 0.25], ["O", "8f", 0, 0.3673, 0.5485]], "relaxed_in": "r²SCAN", "starting_structure": "a calculated one from the Open Quantum Materials Database"}, "ground_state": {"method": "r²SCAN", "program": "dft", "energy_above_hull_meV_per_atom": 93, "magnetic_order": "ferromagnetic"}, "notes_on_the_results": {"notes": ["Because of the f moments of Yb, none of the figures below is given as a value.", "An oxide or a halide without a gap is often a false metal, whose couplings can be far from the real crystal's.", "In this calculation it is a metal. Its spins are Yb 0.99 μB, with what they induce around them. The moment on Ir (0.13 μB) counts as induced, and not as a spin. Spin–orbit coupling is left out, and the functional describes the f moments of Yb badly, so what follows may be far from the truth.", "The chief couplings in meV, each with the first atom's number of such neighbours: Yb–Yb +0.69 (2 at 3.22 Å), +0.51 (4 at 3.95 Å), +0.14 (4 at 5.06 Å), +0.53 (2 at 5.95 Å), +0.21 (2 at 6.06 Å), +0.19 (4 at 6.87 Å). They are chosen by strength, number and nearness, and the strongest left out is Yb–Yb +0.27 (2 at 7.22 Å).", "All of one atom's couplings add up to: Yb +8.92 meV. The model fades them out between 7 and 14 Å, and each sum is of the faded ones, though the chief couplings are given whole. Couplings that aren't listed change these sums markedly.", "In the model this order is stable against every small turn, so no spiral, canting or other order lies lower.", "In a classical Monte Carlo (UppASD) it orders at 31 K, against 35 K in mean field. Moments this small change their size as they turn, which the model leaves out, so the temperatures may be wrong by a factor of two or more. The Curie–Weiss temperature is +35 K.", "Magnons, by UppASD's linear spin-wave theory without anisotropy: their band is 22 meV wide, and the stiffness D of ħω = Dq² is 98 meV Å², the geometric mean of three principal values that run from 74 to 140. That is an exchange stiffness A of 0.69 pJ/m. The higher magnons would be broadened by the electrons' spin flips. The model holds these small moments at a fixed size, so its magnons may be far off.", "The remaining notes are on the crystal's structure and ground state.", "With an open 4f shell on Yb, the crystal may really have a gap: in our tests r²SCAN left none in NaYbS₂, to which HSE06 gave 2.2 eV."]}, "run_times": {"this_property": ["r²SCAN single point (10 atoms, 144 k-points, spin-polarised, light settings): 18 s on 4 vCPUs (Intel Xeon).", "r²SCAN single point with exchange couplings (10 atoms, 768 k-points, spin-polarised): 40 min on 16 vCPUs (Intel Xeon).", "UppASD, classical Heisenberg Monte Carlo temperature scan with the model's ground state and spin waves (2 spins and 196 couplings per cell, supercells of some thousands of spins): 27 s on 16 vCPUs (AMD EPYC).", "Together these used 11 vCPU-hours."]}}